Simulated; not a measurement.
{"formula": "Mg17PdAl11", "space_group": "Cm", "property": "relaxed structure and formation energy", "method": {"name": "r²SCAN", "program": "dft", "known_error": "On alloys and other crystals with few anions or none in our tests, it missed measured formation enthalpies by 0.05 eV per atom and volumes by 1.5% on average. Its competing phases and elements may have used any of our builds. Put on one zero, their energies agreed within 0.13 meV per atom in nine of ten, but about one magnetic run in fifty ended in another state."}, "notes": ["A learned potential took the relaxation's first steps, and DFT finished it. No distortion of lower symmetry was looked for, except any that an order of spins or orbitals brings, so the crystal may be unstable against one.", "The hull is built from a list of measured and predicted phases of these elements, in the same method. Most of those were relaxed by a learned potential and then loosely by DFT, which in a few left the potential's cell as it was.", "In our tests the cohesive energies of 22 transition metals missed by 0.4 eV per atom on average, and a compound carries its elements' errors in proportion.", "The states at the Fermi level are averaged over about 0.1 eV.", "A label such as Mg1 counts that element's sites, in the structure's order.", "The formation energy is relative to hcp Mg, fcc Pd (ferromagnetic in r²SCAN, unlike the real metal; the moments lower that metal by about 10 meV per Pd atom) and fcc Al.", "Our list of phases has no other structure of this formula, so none was compared.", "The relaxed crystal is itself among the listed phases, one from the Materials Project."], "structure": {"cell": {"a": 10.421, "b": 14.771, "c": 8.934, "beta": 125.12}, "sites": [["Mg", "2a", 0, 0, 0], ["Mg", "2a", -0.002, 0, 0.642], ["Mg", "2a", 0.3176, 0, 0.7083], ["Mg", "2a", 0.3499, 0, 0.3428], ["Mg", "2a", 0.6105, 0, 0.2798], ["Mg", "4b", 0.0161, 0.3016, 0.3121], ["Mg", "4b", 0.0446, 0.359, 0.9978], ["Mg", "4b", 0.2005, 0.1998, 0.6814], ["Mg", "4b", 0.3294, 0.3311, 0.0022], ["Mg", "4b", 0.3409, 0.3439, 0.3877], ["Mg", "4b", 0.4428, 0.1578, 0.5979], ["Pd", "2a", 0.8213, 0, 0.182], ["Al", "2a", 0.6405, 0, 0.8331], ["Al", "4b", 0.0871, 0.0906, 0.3601], ["Al", "4b", 0.1847, 0.1822, 0.1846], ["Al", "4b", 0.225, 0.4085, 0.6317], ["Al", "4b", 0.2753, 0.0898, 0.9941], ["Al", "4b", 0.4973, 0.3182, 0.8104]], "relaxed_in": "r²SCAN", "before_relaxation": {"source": "a calculated one from the Materials Project", "space_group": "Cm", "cell": {"a": 10.417, "b": 14.683, "c": 8.965, "beta": 125.17}, "sites": [["Mg", "2a", 0, 0, 0], ["Mg", "2a", 0.0004, 0, 0.6496], ["Mg", "2a", 0.3172, 0, 0.7055], ["Mg", "2a", 0.3492, 0, 0.3429], ["Mg", "2a", 0.6108, 0, 0.2827], ["Mg", "4b", 0.0172, 0.3015, 0.3134], ["Mg", "4b", 0.0458, 0.3603, 0.9989], ["Mg", "4b", 0.2009, 0.1988, 0.6815], ["Mg", "4b", 0.3292, 0.3304, 0.0021], ["Mg", "4b", 0.3416, 0.3447, 0.3893], ["Mg", "4b", 0.4444, 0.1576, 0.5995], ["Pd", "2a", 0.8201, 0, 0.1785], ["Al", "2a", 0.6401, 0, 0.8307], ["Al", "4b", 0.0871, 0.091, 0.3593], ["Al", "4b", 0.1852, 0.1828, 0.1847], ["Al", "4b", 0.2264, 0.4077, 0.6328], ["Al", "4b", 0.2769, 0.0903, 0.9958], ["Al", "4b", 0.4988, 0.3172, 0.8122]]}}, "values": {"formation_energy_eV_per_atom": -0.084, "energy_above_hull_meV_per_atom": 13, "cohesive_energy_eV_per_atom": 2.59, "band_gap_eV": 0.0, "states_at_fermi_level_per_eV_per_atom": 0.34, "unenhanced_sommerfeld_coefficient_mJ_per_K2_per_mol_of_atoms": 0.79, "density_g_per_cm3": 2.41, "volume_Å3_per_atom": 19.39, "magnetic_order": "none", "dimensions_of_bonding": 3, "is_polar": true, "nearest_neighbours_Å": {"Pd–Al": 2.55, "Al–Al": 2.65, "Mg–Pd": 2.79, "Mg–Al": 2.87, "Mg–Mg": 2.97}, "neighbours": {"Mg1": "4 Mg (2 at 3.07, 1 at 3.13 and 1 at 3.19 Å), 1 Pd at 3.10 Å and 11 Al at 3.10 to 3.19 Å", "Mg2": "7 Mg at 2.98 to 3.53 Å, 8 Al at 3.08 to 3.42 Å and 1 Pd at 3.40 Å", "Mg3, Mg6 and Mg8": "5 Al at 2.87 to 3.18 Å and 8 Mg at 3.02 to 3.53 Å", "Mg4": "7 Mg at 3.00 to 3.49 Å and 8 Al at 3.05 to 3.49 Å", "Mg5": "1 Pd at 2.79 Å, 4 Al (2 at 2.97 and 2 at 3.20 Å) and 8 Mg at 3.03 to 3.43 Å", "Mg7": "4 Al (1 at 2.89, 2 at 2.99 and 1 at 3.03 Å), 8 Mg (7 at 2.97 to 3.15 and 1 at 3.61 Å) and 1 Pd at 3.15 Å", "Mg9": "7 Mg at 2.97 to 3.61 Å, 5 Al at 2.98 to 3.08 Å and 1 Pd at 2.99 Å [3 more Al at 3.55 to 3.60 Å]", "Mg10": "4 Al at 2.87 to 3.19 Å, 1 Pd at 2.88 Å and 8 Mg at 2.98 to 3.38 Å", "Mg11": "5 Al at 2.88 to 3.19 Å and 8 Mg (7 at 3.00 to 3.15 and 1 at 3.54 Å)", "Pd": "3 Al (1 at 2.55 and 2 at 2.63 Å) and 9 Mg at 2.79 to 3.40 Å [distorted icosahedron]", "Al1": "1 Pd at 2.55 Å, 2 Al at 2.77 Å and 8 Mg at 2.87 to 3.14 Å", "Al2": "1 Pd at 2.63 Å, 2 Al at 2.68 Å and 9 Mg at 2.88 to 3.42 Å [distorted icosahedron]", "Al3, Al5 and Al6": "3 Al at 2.65 to 2.74 Å and 8 Mg at 2.87 to 3.20 Å", "Al4": "3 Al (1 at 2.68, 1 at 2.70 and 1 at 2.77 Å) and 9 Mg at 2.87 to 3.49 Å [distorted icosahedron]"}, "lowest_mixture_of_other_formulas": [{"formula": "Mg3Al2", "space_group": "P4_132", "share_of_atoms": 0.69, "formation_energy_eV_per_atom": -0.018, "structure_is_from": "OQMD"}, {"formula": "Mg2PdAl3", "space_group": "P6_3/mmc", "share_of_atoms": 0.207, "formation_energy_eV_per_atom": -0.408, "structure_is_from": "Alexandria"}, {"formula": "Mg", "share_of_atoms": 0.103}], "energy_above_that_mixture_meV_per_atom": 13}, "notes_on_the_results": {"notes": ["No moments survive from a start with parallel spins."]}, "run_times": {"relaxation_and_ground_state": ["The learned potential PET-MAD, first guess at the structure, which DFT may not use (29 atoms): 13 s on 4 vCPUs (AMD EPYC).", "r²SCAN single point, 4 runs (29 atoms): from 15 s (60 k-points, light settings) to 41 s (180 k-points) on 16 vCPUs (AMD EPYC), summing to 1.7 min.", "r²SCAN relaxation, 2 runs (29 atoms): 38 s (72 k-points, 5 steps) and 67 s (180 k-points, 4 steps) on 16 vCPUs (AMD EPYC).", "r²SCAN single point with band energies (29 atoms, 90 k-points, bands at 174 k-points): 77 s on 16 vCPUs (AMD EPYC).", "Together these used 76 vCPU-minutes."]}}